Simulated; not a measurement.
{"formula": "Cu3Ag", "space_group": "P4/mmm", "property": "electric field gradients and quadrupole couplings", "method": {"name": "r²SCAN", "program": "dft", "known_error": "In our tests on 74 crystals, 83 quadrupole couplings of various elements lay typically 10% from the measured ones, and within 25% four times in five, though small ones can be far off."}, "notes": ["The gradients are for atoms at rest. Vzz is the tensor's principal value of largest size. A coupling is the size of eQVzz/h, for the isotope's tabulated quadrupole moment Q (Stone, IAEA, INDC(NDS)-0833, 2021). A site's number counts its element's sites in the structure's order."], "caution": "Some of these results are doubtful; see the notes after them.", "structure": {"cell": {"a": 2.718, "c": 7.01}, "sites": [["Cu", "1a", 0, 0, 0], ["Cu", "2h", 0.5, 0.5, 0.2245], ["Ag", "1b", 0, 0, 0.5]], "relaxed_in": "r²SCAN", "starting_structure": "a calculated one from the Open Quantum Materials Database"}, "values": {"sites": {"Cu1": {"Vzz_1e21_V_per_m2": 0.36, "asymmetry": 0.0, "Vzz_axis": "along c", "isotope": "63Cu", "quadrupole_coupling_size_MHz": 1.91, "highest_NQR_line_MHz": 0.954}, "Cu2": {"Vzz_1e21_V_per_m2": -0.18, "asymmetry": 0.0, "Vzz_axis": "along c", "isotope": "63Cu", "quadrupole_coupling_size_MHz": 0.951, "highest_NQR_line_MHz": 0.476}, "Ag": {"Vzz_1e21_V_per_m2": 0.45, "asymmetry": 0.0}}}, "ground_state": {"method": "r²SCAN", "program": "dft", "energy_above_hull_meV_per_atom": 80, "magnetic_order": "none"}, "notes_on_the_results": {"notes": ["At Cu2, a coarser mesh of k-points changes the gradient by 13%.", "By Löwdin's projections, Cu1's d orbitals hold 9.81 electrons, and dxy + dx²−y² − (dxz + dyz)/2 − dz² is −0.01, with z along the axis of Vzz; Cu2's d orbitals hold 9.82 electrons, and dxy + dx²−y² − (dxz + dyz)/2 − dz² is 0.00, with z along the axis of Vzz. These counts move charge from anions to cations, so they compare only between sites with like neighbours, and to about 0.03 electron. A positive imbalance makes Vzz more positive, but uneven p orbitals, which aren't counted, often outweigh it.", "At Ag, a coarser mesh of k-points may change the gradient by up to a quarter, or by 0.04 × 10²¹ V/m² where it is small.", "The remaining notes are on the crystal's structure and ground state.", "Another structure of this formula, one from OQMD in space group P4/nmm, lies 22 meV per atom below the crystal."]}, "run_times": {"this_property": ["r²SCAN single point with electric field gradients (4 atoms, 18,502 k-points): 15 s on 16 vCPUs (AMD EPYC).", "r²SCAN single point with electric field gradients (4 atoms, 7,056 k-points): 20 s on 4 vCPUs (AMD EPYC).", "r²SCAN single point (4 atoms, 4,046 k-points): 21 s on 4 vCPUs (AMD EPYC).", "Together these used 6.7 vCPU-minutes."]}}